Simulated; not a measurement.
{"formula": "SnSe2", "space_group": "P-3m1", "property": "the cohesive energy, and the share of it that comes from correlation", "method": {"name": "AFQMC on cohesion, starting from the crystal as relaxed in r²SCAN+rVV10", "program": "Our DFT code; VASP 6.6.1", "as_run": ["Our DFT code calculated the energy by auxiliary-field quantum Monte Carlo (AFQMC) for the structure that r²SCAN+rVV10 relaxed, in a supercell of 9 atoms at one k-point, with a basis made from PBEsol's orbitals. VASP carried it to the infinite crystal by the random-phase approximation (RPA) on Hartree–Fock orbitals."], "by_quantity": ["cohesive energy: AFQMC"], "in_general": "Auxiliary-field quantum Monte Carlo (AFQMC), without a constraint, in a supercell of up to 168 electrons, carried to the infinite crystal by Hartree–Fock and the random-phase approximation (RPA). It leaves out vibrations and spin–orbit coupling. Our DFT code does the random walk, with harder atomic datasets than a ground state's, at their own cutoff. VASP gives Hartree–Fock and the RPA. Our own scripts choose the supercells, extrapolate in the basis and the k-mesh, and add the parts.", "caveats": ["The error is judged from tests against measurements, the walk's noise and the supercell's shape."]}, "notes": ["Our DFT code calculated the energy by auxiliary-field quantum Monte Carlo (AFQMC) for the structure that r²SCAN+rVV10 relaxed, in a supercell of 9 atoms at one k-point, with a basis made from PBEsol's orbitals. VASP carried it to the infinite crystal by the random-phase approximation (RPA) on Hartree–Fock orbitals.", "The error is judged from tests against measurements, the walk's noise and the supercell's shape. Much of it cancels between two forms of one formula, whose corrections have differed by about 0.02 eV per atom in our runs. The walk had 156 orbitals, and was carried to a complete basis by walking with more for each electron in a cell of 3 atoms."], "caution": "Some of these results are doubtful; see the notes after them.", "structure": {"cell": {"a": 3.825, "c": 6.232}, "sites": [["Sn", "1a", 0, 0, 0], ["Se", "2d", "1/3", "2/3", 0.2529]], "relaxed_in": "r²SCAN+rVV10", "starting_structure": "a measured one from the Crystallography Open Database"}, "values": {"cohesive_energy_by_AFQMC_in_eV_per_atom": 3.31, "correction_by_AFQMC_to_the_cohesive_energy_in_eV_per_atom": -0.09, "share_of_the_cohesive_energy_that_comes_from_correlation_in_%": 58}, "notes_on_the_results": {"notes": ["Cohesive energy by AFQMC: 3.31 ± 0.06 eV per atom, from free atoms that are calculated in the same way, without zero-point motion.", "r²SCAN+rVV10 itself gives 3.40 eV per atom, so the correction by AFQMC is −0.09 ± 0.06.", "That correction is under twice its error, so it doesn't quite settle whether the two methods disagree.", "On the same structure, Hartree–Fock gives 1.39 eV per atom, and with the RPA's correlation on its orbitals it gives 2.82. The walk adds 0.49 to that, since the RPA overstates the free atoms' correlation more than the crystal's. So correlation gives 58 ± 1% of the cohesive energy.", "All of these leave out spin–orbit coupling, which lowers a free atom of Se or Sn. That would make a measured cohesive energy lower by up to 0.18 eV per atom, which the error doesn't include."], "on_the_method": {"uncertainty_of_the_calculation": {"cohesive energy": "0.06 eV per atom"}}}, "run_times": {"this_calculation": ["Our DFT code, PBEsol ground state (3 atoms, 32 k-points): 1 s on 4 vCPUs (AMD EPYC).", "Our DFT code, free-projection AFQMC energy with its PBEsol orbitals, 4 runs (1 k-point): from 13 s (3 atoms, 16 correlated electrons, 52 orbitals, statistical error of 0.9 meV per atom) to 5.3 min (9 atoms, 48 correlated electrons, 156 orbitals, statistical error of 0.9 meV per atom) on 16 vCPUs (AMD EPYC), summing to 9.3 min."]}}